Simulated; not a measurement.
{"formula": "ZnInAlTe2Se2", "space_group": "P1", "property": "large polarons", "method": {"name": "r²SCAN+rVV10, by Fröhlich's model and Feynman's solution of it, from the band masses, the Born charges and the vibrations at Γ, with the response to a field in r²SCAN", "program": "dft", "known_error": "In our tests on six simple semiconductors and halides, the electrons' coupling lay within 20% of the value that follows from measurements in five (listed by Devreese, arXiv:cond-mat/0004497) and was half of it in CuCl (whose measured phonon we took from memory), and holes, edges of d or f bands and compounds of Pb, Bi or Po weren't tested."}, "notes": ["Spin–orbit coupling is left out. Where an edge is made of the levels of In or Te or Se, other than s levels, it can change that carrier's mass severalfold, and the other values change with the mass.", "Masses are in electron masses, at the polar phonons' energy from each band edge, and α is the Fröhlich coupling. The model leaves out short-range forces, which can trap a carrier whatever its α.", "Here k is in the reciprocal vectors of the cell that is given.", "The remaining notes are on the crystal's structure and ground state.", "The gap in r²SCAN+rVV10 is typically 20 to 30% too narrow, by our tests.", "With spin–orbit coupling a gap in r²SCAN+rVV10 is usually too narrow, so it needn't be nearer the real one than the gap without."], "caution": "Some of these results are doubtful; see the notes after them.", "values": {"electron_frohlich_coupling": null, "electron_polaron_binding_meV": null, "electron_polaron_mass_m_e": null, "hole_frohlich_coupling": 0.654, "hole_polaron_binding_meV": 18, "hole_polaron_mass_m_e": 0.4, "mean_longitudinal_polar_phonon_meV": 27}, "structure": {"cell": {"a": 5.735, "b": 5.843, "c": 7.154, "alpha": 112.98, "beta": 113.24, "gamma": 90.08}, "sites": [["Zn", "1a", 0, 0, 0], ["In", "1a", 0.2698, 0.7639, 0.4976], ["Al", "1a", 0.4985, 0.5338, 0.9952], ["Te", "1a", 0.0924, 0.167, 0.7368], ["Te", "1a", 0.8464, 0.37, 0.2586], ["Se", "1a", 0.3969, 0.8993, 0.2369], ["Se", "1a", 0.6493, 0.6235, 0.7569]], "relaxed_in": "r²SCAN+rVV10", "starting_structure": "a calculated one from the Open Quantum Materials Database"}, "ground_state": {"method": "r²SCAN+rVV10", "program": "dft", "energy_above_hull_meV_per_atom": 53, "magnetic_order": "none"}, "notes_on_the_results": {"notes": ["ε∞ is 7.31 and ε₀ is 10.2, and 1/ε∞ − 1/ε₀, as a mean over directions, is 0.0388. The longitudinal polar modes that screen most lie between 13 and 45 meV. One mean stands for them only roughly.", "Electrons, at Γ: the conductivity mass is 0.18, and α uses ⟨√m⟩² = 0.18. Summed over the polar modes, α is 0.38, and with a mean phonon of 27 meV the length √(ħ/2mω) is 28.3 Å. The polaron is bound by 10.2 meV, and its mass is 0.19. None of these numbers for the electrons counts as a value, since in r²SCAN+rVV10 another valley at the zone-boundary point k = (0, 0, 0.5), or a flat stretch of the band, lies within 0.05 eV of their edge, and the model leaves that out.", "Holes, at Γ: the conductivity mass is 0.33, and α uses ⟨√m⟩² = 0.51. Summed over the polar modes, α is 0.65, and with a mean phonon of 27 meV the length √(ħ/2mω) is 16.6 Å. The polaron is bound by 17.6 meV, and its mass is 0.40. With the band's anisotropy, the coupling is taken to add to the polaron's mass as α = 1.04 would in a round band. By direction and band, the masses run from about 0.12 to 2.9 or more, so one mass stands for them only roughly."]}, "run_times": {"this_property": ["r²SCAN+rVV10 finite-difference Γ-point phonons with their ground state (7 atoms, 96 k-points): 2.6 min on 16 vCPUs (Intel Xeon).", "r²SCAN DFPT permittivity and Born charges with their ground state (7 atoms, 96 k-points, 294-point k-mesh for the density and further k-points of its own for the field's response): 2.1 min on 16 vCPUs (Intel Xeon).", "r²SCAN+rVV10 single point with band energies (7 atoms, 4×4×4 k-mesh, bands at 189 k-points): 14 s on 16 vCPUs (Intel Xeon).", "r²SCAN+rVV10 single point with band energies, 3 runs (7 atoms, 4×4×4 k-mesh, bands at 51 k-points): 31 to 36 s each on 4 vCPUs (Intel Xeon), summing to 99 s.", "Together these used 86 vCPU-minutes."]}}